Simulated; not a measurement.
{"series": "infrared bands: dissociative adsorption, as the face changes (reaction: Ge₂H₆(g) → GeH₃* + GeH₃*; crystal: Si; cover of the other sites: H; site's atoms: Si and Ge)", "what_changes": "the face", "about": "These values are gathered from the members' own records, and the series may have further members that aren't given here. A pair of members is compared in the methods that have both. The methods disagree on it if two put it in opposite orders, each by more than any stated margin, and it's otherwise too close to tell if one is within that margin. Signs are counted likewise. A percentage is null where the mean size is within the margin. Agreement between methods doesn't show that they're right.", "quantities": [{"quantity": "the harmonic wavenumber of the mean M–H stretch of MH₃, after the step, in cm⁻¹", "methods_and_checks": ["Plane-wave PAW DFT on slabs in VASP 6.6.1, with each method's force constants at its own minimum, for the atoms around the named group alone. In the quantity's name, M stands for an added group's central atom, A for one of the face's own atoms other than C, N, O or a chalcogen, and Hal for a halogen. A mean is over r²SCAN+rVV10's modes of that motion, by our code's assignment, whatever their phase or intensity, so neither it nor a highest mode need be where a member's band peaks. The other methods' modes are matched to those. Anharmonicity, which these values lack, lowers a stretch of H by about 4%, or more if it's hydrogen-bonded. Against 31 measured bands of groups on semiconductors, r²SCAN+rVV10's wavenumbers (with anharmonicity for stretches of H, and otherwise harmonic) are a median 0.6% off, or 12 cm⁻¹, with 12 too high. 30 are within 6%, and the worst is 7% off. Of 23 differences of 20 cm⁻¹ or more between like bands, 23 have the right sign, and their median error is 30%. That passed our marks, which were a median of 2.5%, nine in ten within 6%, four signs in five, and differences to 50%."], "members": [{"member": "(001)-2×1, at the two atoms of one dimer (bare Si and bare Ge)", "note": "Here it mixes the Ge–H stretch of GeH₃ on Ge (50%) and the Ge–H stretch of GeH₃ on Si (50%).", "r²SCAN+rVV10": 2132.0, "rev-vdW-DF2": 2056.0, "PBEsol": 2074.0}, {"member": "(110), at two bonded surface atoms (bare Si and bare Ge)", "note": "Here it mixes the Ge–H stretch of GeH₃ on Ge (51%) and the Ge–H stretch of GeH₃ on Si (49%).", "r²SCAN+rVV10": 2135.0, "rev-vdW-DF2": 2057.0, "PBEsol": 2072.0}], "agreement": {"margin": 10.0, "all methods": {"on_each_member's_sign": {"agree": 2, "disagree": 0}, "on_each_pair's_order": {"agree": 0, "disagree": 0, "too_close_to_tell": 1}}, "rev-vdW-DF2 against r²SCAN+rVV10": {"on_each_member's_sign": {"agree": 2, "disagree": 0}, "on_each_pair's_order": {"agree": 0, "disagree": 0, "too_close_to_tell": 1}, "mean_difference": -77.0, "mean_absolute_difference_as_percent_of_the_mean_size": 3.6, "mean_absolute_difference_in_changes_between_members_as_percent_of_their_mean_size": null}, "PBEsol against r²SCAN+rVV10": {"on_each_member's_sign": {"agree": 2, "disagree": 0}, "on_each_pair's_order": {"agree": 0, "disagree": 0, "too_close_to_tell": 1}, "mean_difference": -60.5, "mean_absolute_difference_as_percent_of_the_mean_size": 2.8, "mean_absolute_difference_in_changes_between_members_as_percent_of_their_mean_size": null}}}, {"quantity": "the harmonic wavenumber of the mean umbrella of MH₃, after the step, in cm⁻¹", "methods_and_checks": ["Plane-wave PAW DFT on slabs in VASP 6.6.1, with each method's force constants at its own minimum, for the atoms around the named group alone. In the quantity's name, M stands for an added group's central atom, A for one of the face's own atoms other than C, N, O or a chalcogen, and Hal for a halogen. A mean is over r²SCAN+rVV10's modes of that motion, by our code's assignment, whatever their phase or intensity, so neither it nor a highest mode need be where a member's band peaks. The other methods' modes are matched to those. Anharmonicity, which these values lack, lowers a stretch of H by about 4%, or more if it's hydrogen-bonded. Against 31 measured bands of groups on semiconductors, r²SCAN+rVV10's wavenumbers (with anharmonicity for stretches of H, and otherwise harmonic) are a median 0.6% off, or 12 cm⁻¹, with 12 too high. 30 are within 6%, and the worst is 7% off. Of 23 differences of 20 cm⁻¹ or more between like bands, 23 have the right sign, and their median error is 30%. That passed our marks, which were a median of 2.5%, nine in ten within 6%, four signs in five, and differences to 50%."], "members": [{"member": "(001)-2×1, at the two atoms of one dimer (bare Si and bare Ge)", "note": "Here it mixes the umbrella of GeH₃ on Ge (50%) and the umbrella of GeH₃ on Si (50%).", "r²SCAN+rVV10": 772.0, "rev-vdW-DF2": 744.0, "PBEsol": 733.0}, {"member": "(110), at two bonded surface atoms (bare Si and bare Ge)", "note": "Here it mixes the umbrella of GeH₃ on Ge (50%) and the umbrella of GeH₃ on Si (50%).", "r²SCAN+rVV10": 780.0, "rev-vdW-DF2": 752.0, "PBEsol": 735.0}], "agreement": {"margin": 10.0, "all methods": {"on_each_member's_sign": {"agree": 2, "disagree": 0}, "on_each_pair's_order": {"agree": 0, "disagree": 0, "too_close_to_tell": 1}}, "rev-vdW-DF2 against r²SCAN+rVV10": {"on_each_member's_sign": {"agree": 2, "disagree": 0}, "on_each_pair's_order": {"agree": 0, "disagree": 0, "too_close_to_tell": 1}, "mean_difference": -28.0, "mean_absolute_difference_as_percent_of_the_mean_size": 3.6, "mean_absolute_difference_in_changes_between_members_as_percent_of_their_mean_size": null}, "PBEsol against r²SCAN+rVV10": {"on_each_member's_sign": {"agree": 2, "disagree": 0}, "on_each_pair's_order": {"agree": 0, "disagree": 0, "too_close_to_tell": 1}, "mean_difference": -42.0, "mean_absolute_difference_as_percent_of_the_mean_size": 5.4, "mean_absolute_difference_in_changes_between_members_as_percent_of_their_mean_size": null}}}]}